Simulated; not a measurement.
{"formula": "K2PaNpTe4", "space_group": "P2/m", "property": "band gap", "method": {"name": "HSE06, without phonons or spin–orbit coupling", "program": "dft"}, "notes": ["HSE06 exaggerates a metal's splitting of the spins, and can make a half-metal of one that really has no such gap, or no moments.", "The calculation keeps the crystal's symmetry, so it could miss a gap that needs orbitals or charges to order, or atoms to pair.", "The remaining notes are on the crystal's structure and ground state.", "Few compounds of Pa have been made, so a missing competing phase is likelier than usual.", "A partly filled 5f shell has several states in r²SCAN, and a calculation can end in one that is up to 0.1 eV per atom above the lowest, with another gap and another ranking of the magnetic orders. In our tests, r²SCAN's volumes for metals with moments on uranium, plutonium or americium ran from 6% too small to 15% too large.", "The ground state's moments on protactinium and neptunium are the spins alone, without the orbital moments that spin–orbit coupling brings. The real moments on protactinium and neptunium, and their order, may be quite different, and in many such metals they vanish.", "DFT can miss strong correlation in the 5f bands of protactinium and neptunium, so the real states at the Fermi level may be quite different.", "r²SCAN+rVV10 can give a metal moments that are too large, or that the real one lacks, and can choose the wrong order."], "caution": "Some of these results are doubtful; see the notes after them.", "structure": {"cell": {"a": 7.87, "b": 4.467, "c": 8.583, "beta": 107.16}, "sites": [["K", "1a", 0, 0, 0], ["K", "1e", 0.5, 0.5, 0], ["Pa", "1f", 0, 0.5, 0.5], ["Np", "1g", 0.5, 0, 0.5], ["Te", "2m", 0.2384, 0, 0.7186], ["Te", "2n", 0.2571, 0.5, 0.2812]], "relaxed_in": "r²SCAN+rVV10", "starting_structure": "a calculated one from the Alexandria database"}, "values": {"band_gap_eV": 0.0, "gap_of_one_spin_eV": 2.31}, "ground_state": {"method": "r²SCAN+rVV10", "program": "dft", "energy_above_hull_meV_per_atom": 0, "band_gap_eV": 0.0, "band_gap_with_spin_orbit_eV": 0.0, "magnetic_order": "ferromagnetic", "kind_of_order_is_decided_in_this_method": false}, "notes_on_the_results": {"notes": ["The valence and conduction bands overlap, by at least 0.29 eV.", "It is a half-metal in HSE06: the minority spin has a gap of 2.31 eV, with the Fermi level about 2.0 eV above the gap's lower edge.", "In r²SCAN+rVV10 it is a half-metal too.", "The remaining notes are on the crystal's structure and ground state.", "The magnetic order is undecided, since the lowest states are too close to rank with confidence.", "Spin–orbit coupling takes the ground state's density of states at the Fermi level from 0.27 to 0.34 per eV per atom."], "on_the_method": {"known_error": "In our tests HSE06 and r²SCAN disagreed on which magnets are half-metals, as on Co₂MnSi and Co₂FeSi, and we have no test of one spin's gap against measurement."}}, "run_times": {"this_property": ["HSE06 single point with band energies, 2 runs (8 atoms, 54 k-points, bands at 10 k-points, spin-polarised): 17 to 21 min each on 16 vCPUs (Intel Xeon).", "PBEsol+U single point, with its SCF unconverged (8 atoms, 12 k-points, spin-polarised): 52 s on 4 vCPUs (Intel Xeon).", "PBEsol+U single point, 3 runs (8 atoms, 12 k-points, spin-polarised): 11 s to 2.1 min each on 4 vCPUs, summing to 2.7 min.", "PBEsol+U search for the lowest filling of the orbitals (8 atoms, 12 k-points, spin-polarised, light settings): 66 s on 4 vCPUs (AMD EPYC).", "Together these used 10 vCPU-hours."]}}